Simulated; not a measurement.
{"formula": "Y5Ag2Sb", "space_group": "I4/mcm", "property": "relaxed structure and formation energy", "method": {"name": "r²SCAN", "program": "dft", "known_error": "On alloys and other crystals with few anions or none in our tests, it missed measured formation enthalpies by 0.05 eV per atom and volumes by 1.5% on average. Its competing phases and elements may have used any of our builds. Put on one zero, their energies agreed within 0.13 meV per atom in nine of ten, but about one magnetic run in fifty ended in another state."}, "notes": ["A learned potential took the relaxation's first steps, and DFT finished it. No distortion of lower symmetry was looked for, except any that an order of spins or orbitals brings, so the crystal may be unstable against one.", "The values with spin–orbit coupling rest on a further run, with no atom moved. All the others leave it out.", "The hull is built from a list of measured and predicted phases of these elements, in the same method. Most of those were relaxed by a learned potential and then loosely by DFT, which in a few left the potential's cell as it was.", "In our tests the cohesive energies of 22 transition metals missed by 0.4 eV per atom on average, and a compound carries its elements' errors in proportion.", "The states at the Fermi level are averaged over about 0.1 eV.", "A label such as Y1 counts that element's sites, in the structure's order.", "The formation energy is relative to hcp Y (ferromagnetic in r²SCAN, unlike the real metal; the moments lower that metal by about 40 meV per Y atom), fcc Ag and rhombohedral Sb.", "Our list of phases has no other structure of this formula, so none was compared."], "values": {"formation_energy_eV_per_atom": -0.512, "energy_above_hull_meV_per_atom": 17, "cohesive_energy_eV_per_atom": 4.12, "band_gap_eV": 0.0, "states_at_fermi_level_per_eV_per_atom": 0.85, "unenhanced_sommerfeld_coefficient_mJ_per_K2_per_mol_of_atoms": 2.0, "density_g_per_cm3": 6.04, "volume_Å3_per_atom": 26.89, "magnetic_order": "none", "formation_energy_with_spin_orbit_eV_per_atom": -0.514, "band_gap_with_spin_orbit_eV": 0.0, "states_at_fermi_level_with_spin_orbit_per_eV_per_atom": 0.85, "dimensions_of_bonding": 3, "is_polar": false, "nearest_neighbours_Å": {"Y–Ag": 3.04, "Y–Sb": 3.28}, "neighbours": {"Y1": "4 Ag at 3.16 Å, 2 Sb at 3.28 Å and 8 Y at 3.61 Å", "Y2": "3 Ag (2 at 3.04 and 1 at 3.09 Å), 2 Sb at 3.35 Å and 6 Y at 3.47 to 3.70 Å", "Ag": "8 Y (4 at 3.04, 2 at 3.09 and 2 at 3.16 Å) and 1 Ag at 3.06 Å", "Sb": "10 Y (2 at 3.28 and 8 at 3.35 Å)"}, "lowest_mixture_of_other_formulas": [{"formula": "Y2Ag", "space_group": "Pnma", "share_of_atoms": 0.5, "formation_energy_eV_per_atom": -0.221, "structure_is_by_analogy": true}, {"formula": "Y5Sb3", "space_group": "P6_3/mcm", "share_of_atoms": 0.333, "formation_energy_eV_per_atom": -1.094, "structure_is_from": "the Materials Project"}, {"formula": "YAg", "space_group": "Pm-3m", "share_of_atoms": 0.167, "formation_energy_eV_per_atom": -0.323, "structure_is_from": "the Materials Project"}], "energy_above_that_mixture_meV_per_atom": 17}, "structure": {"cell": {"a": 8.094, "c": 13.136}, "sites": [["Y", "4c", 0, 0, 0], ["Y", "16l", 0.1554, 0.6554, 0.1466], ["Ag", "8h", 0.3663, 0.8663, 0], ["Sb", "4a", 0, 0, 0.25]], "relaxed_in": "r²SCAN", "before_relaxation": {"source": "a calculated one from the Alexandria database", "space_group": "I4/mcm", "cell": {"a": 8.103, "c": 13.211}, "sites": [["Y", "4c", 0, 0, 0], ["Y", "16l", 0.1554, 0.6554, 0.1478], ["Ag", "8h", 0.366, 0.866, 0], ["Sb", "4a", 0, 0, 0.25]]}}, "notes_on_the_results": {"notes": ["No lower state came from starting with parallel or opposed spins."]}, "run_times": {"relaxation_and_ground_state": ["The learned potential PET-MAD, first guess at the structure, which DFT may not use (16 atoms): 29 s on 4 vCPUs (Intel Xeon).", "r²SCAN single point, 7 runs (16 atoms): from 9 s (75 k-points, light settings) to 37 s (200 k-points) on 4 vCPUs (Intel Xeon), summing to 2.6 min.", "r²SCAN single point, 4 runs (spin-polarised, light settings): from 17 s (32 atoms, 36 k-points) to 27 s (16 atoms, 75 k-points) on 16 vCPUs, summing to 92 s.", "r²SCAN relaxation (16 atoms, 5×5×5 k-mesh, 5 steps): 11 s on 16 vCPUs (AMD EPYC).", "r²SCAN single point with band energies (16 atoms, 5×5×5 k-mesh, bands at 59 k-points): 11 s on 16 vCPUs (AMD EPYC).", "r²SCAN single point with density of states (16 atoms, 75 k-points, 600-point k-mesh for the density of states): 9 s on 16 vCPUs (AMD EPYC).", "r²SCAN+SOC single point with density of states (16 atoms, 75 k-points, 600-point k-mesh for the density of states): 36 s on 16 vCPUs (AMD EPYC).", "Together these used 55 vCPU-minutes."]}}